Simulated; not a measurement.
{"formula": "RaCuP2O7", "space_group": "P-1", "property": "relaxed structure and formation energy", "method": {"name": "r²SCAN", "program": "dft", "known_error": "On oxides and halides in our tests, it missed measured formation enthalpies by 0.07 eV per atom and volumes by 1% on average."}, "notes": ["A learned potential took the relaxation's first steps, and DFT finished it. No distortion of lower symmetry was looked for, except any that an order of spins or orbitals brings, so the crystal may be unstable against one.", "The values with spin–orbit coupling rest on a further run, with no atom moved and the spins started along c. All the others leave it out.", "The hull is built from a list of measured and predicted phases of these elements, in the same method. Most of those were relaxed by a learned potential and then loosely by DFT, which in a few left the potential's cell as it was.", "In our tests the cohesive energies of 22 transition metals missed by 0.4 eV per atom on average, and a compound carries its elements' errors in proportion.", "A label such as P1 counts that element's sites, in the structure's order.", "The formation energy is relative to bcc Ra, fcc Cu, black P (measured enthalpies usually start from red P or else from white P, which lies higher) and O₂ molecules.", "Our list of phases has no other structure of this formula, so none was compared.", "Nearly all the compounds of Ra from which the hull is built are copies of like elements' compounds, so a missing competing phase is likelier than usual.", "Radium has no stable isotope, so this crystal is radioactive.", "Its gap is called direct or indirect in the zone of the magnetic cell, which is twice as large as the crystal's primitive cell and folds its bands.", "r²SCAN can choose the wrong magnetic order, or give one to a crystal that really has none."], "caution": "Some of these results are doubtful; see the notes after them.", "values": {"formation_energy_eV_per_atom": -2.419, "energy_above_hull_meV_per_atom": 0, "cohesive_energy_eV_per_atom": 5.33, "band_gap_eV": 1.85, "gap_is_direct": false, "least_direct_gap_eV": 1.87, "density_g_per_cm3": 5.16, "volume_Å3_per_atom": 13.55, "magnetic_order": "antiferromagnetic", "kind_of_order_is_decided_in_this_method": true, "net_moment_μB_per_formula_unit": 0.0, "formation_energy_with_spin_orbit_eV_per_atom": -2.418, "band_gap_with_spin_orbit_eV": 1.85, "dimensions_of_bonding": 3, "is_polar": false, "nearest_neighbours_Å": {"P–O": 1.49, "Cu–O": 1.93, "Ra–O": 2.83}, "neighbours": {"Ra": "10 O at 2.83 to 3.20 Å [2 more O at 3.61 to 3.68 Å]", "Cu": "5 O (4 at 1.93 to 2.00 and 1 at 2.35 Å) [CuO₅ square pyramid]", "P1 and P2": "4 O at 1.49 to 1.62 Å", "O1": "1 P at 1.54 Å, 1 Cu at 1.97 Å (P–O–Cu 123°) and 2 Ra at 2.92 and 3.08 Å", "O2": "1 P at 1.55 Å, 2 Cu at 2.00 and 2.35 Å and 1 Ra at 2.97 Å", "O3": "1 P at 1.49 Å and 2 Ra at 2.83 and 3.20 Å", "O4": "2 P at 1.61 and 1.62 Å (121° apart)", "O5": "1 P at 1.51 Å and 3 Ra (1 at 2.86, 1 at 2.88 and 1 at 2.92 Å)", "O6 and O7": "1 P at 1.53 Å, 1 Cu at 1.93 to 1.96 Å (P–O–Cu 127 to 129°) and 1 Ra at 2.83 to 3.07 Å"}, "shortest_distances_of_other_pairs_Å": {"Cu–Cu": 3.36, "Ra–P": 3.53, "Ra–Cu": 3.93}, "lowest_mixture_of_other_formulas": [{"formula": "Cu2P2O7", "space_group": "C2/c", "share_of_atoms": 0.5, "formation_energy_eV_per_atom": -1.811, "structure_is_from": "the Materials Project"}, {"formula": "Ra2P2O7", "space_group": "Pnma", "share_of_atoms": 0.5, "formation_energy_eV_per_atom": -2.963, "structure_is_by_analogy": true}], "energy_above_that_mixture_meV_per_atom": -32}, "structure": {"cell": {"a": 5.241, "b": 7.559, "c": 7.766, "alpha": 102.94, "beta": 90.94, "gamma": 95.65}, "sites": [["Ra", "2i", 0.1997, 0.2755, 0.4257], ["Cu", "2i", 0.1824, 0.1418, 0.9024], ["P", "2i", 0.2897, 0.6956, 0.9038], ["P", "2i", 0.3051, 0.7643, 0.2751], ["O", "2i", 0.0807, 0.8833, 0.2888], ["O", "2i", 0.0911, 0.8364, 0.9201], ["O", "2i", 0.227, 0.5381, 0.7501], ["O", "2i", 0.2711, 0.6232, 0.0851], ["O", "2i", 0.2927, 0.6548, 0.4154], ["O", "2i", 0.4358, 0.1211, 0.718], ["O", "2i", 0.4367, 0.2121, 0.0953]], "relaxed_in": "r²SCAN", "before_relaxation": {"source": "a guess, made by putting other elements into another crystal's structure, with its cell estimated from like compounds, by learned potentials and a fit to DFT's volumes", "space_group": "P-1", "cell": {"a": 5.309, "b": 7.557, "c": 7.681, "alpha": 103.56, "beta": 91.47, "gamma": 95.77}, "sites": [["Ra", "2i", 0.1943, 0.2746, 0.424], ["Cu", "2i", 0.1801, 0.1454, 0.9], ["P", "2i", 0.2879, 0.6921, 0.9022], ["P", "2i", 0.3131, 0.7654, 0.282], ["O", "2i", 0.0924, 0.8854, 0.2981], ["O", "2i", 0.0955, 0.835, 0.9181], ["O", "2i", 0.2148, 0.5282, 0.7502], ["O", "2i", 0.2755, 0.6239, 0.0878], ["O", "2i", 0.3015, 0.6522, 0.421], ["O", "2i", 0.4308, 0.1189, 0.7079], ["O", "2i", 0.4403, 0.2196, 0.1015]]}}, "notes_on_the_results": {"notes": ["Through its 10 O, Ra shares a face with 1 Ra, edges with 2 Ra, 3 Cu and 3 P, and corners with 2 Ra and 4 P. Through its 5 O, Cu shares edges with 3 Ra and 1 Cu, and corners with 5 P. Through its 4 O, P1 shares an edge with 1 Ra, and corners with 2 Ra, 3 Cu and 1 P (P–O–P 121°). Through its 4 O, P2 shares edges with 2 Ra, and corners with 2 Ra, 2 Cu and 1 P (P–O–P 121°).", "The relaxed crystal is itself among the listed phases, one built by analogy with a form of BaCuP₂O₇.", "Without a U, the gap in r²SCAN of a compound with moments on an open d shell can be several times too narrow."]}, "run_times": {"relaxation_and_ground_state": ["The learned potential PET-MAD, first guess at the structure, which DFT may not use (22 atoms): 20 s on 4 vCPUs (AMD EPYC).", "r²SCAN single point, 24 runs (spin-polarised): from 15 s (22 atoms, 24 k-points, light settings) to 8.2 min (44 atoms, 72 k-points) on 16 vCPUs (Intel Xeon), summing to 20 min.", "r²SCAN single point (22 atoms, 24 k-points, light settings): 21 s on 4 vCPUs (Intel Xeon).", "r²SCAN relaxation (22 atoms, 36 k-points, spin-polarised, 10 steps): 2.6 min on 16 vCPUs (Intel Xeon).", "r²SCAN single point with band energies, 3 runs (44 atoms, spin-polarised): from 82 s (12 k-points, bands at 14 k-points) to 5.5 min (72 k-points, bands at 78 k-points) on 16 vCPUs (Intel Xeon), summing to 9.3 min.", "r²SCAN+SOC single point with band energies (44 atoms, 12 k-points, bands at 14 k-points): 18 min on 16 vCPUs (Intel Xeon).", "Together these used 13 vCPU-hours."]}}